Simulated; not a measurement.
{"formula": "Zr2NiSi2", "space_group": "C2/m", "property": "band gap", "method": {"name": "HSE06, without phonons or spin–orbit coupling", "program": "dft", "known_error": "In our tests HSE06 closed several narrow gaps, of up to 0.3 eV, and an optical one of 0.75 eV. A zero can also be false where the real crystal has a lower symmetry."}, "structure": {"cell": {"a": 9.814, "b": 3.886, "c": 9.501, "beta": 117.97}, "sites": [["Zr", "4i", 0.0014, 0, 0.1752], ["Zr", "4i", 0.1896, 0, 0.6033], ["Ni", "4i", 0.2803, 0, 0.1441], ["Si", "4i", 0.3545, 0, 0.9352], ["Si", "4i", 0.4829, 0, 0.6186]], "relaxed_in": "r²SCAN", "starting_structure": "a calculated one from the Alexandria database"}, "values": {"band_gap_eV": 0.0}, "ground_state": {"method": "r²SCAN", "program": "dft", "energy_above_hull_meV_per_atom": 0, "band_gap_eV": 0.0, "magnetic_order": "none"}, "run_times": {"this_property": ["HSE06 single point with band energies (10 atoms, 120 k-points, bands at 9 k-points): 4.2 min on 16 vCPUs (AMD EPYC)."]}}